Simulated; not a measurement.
{"formula": "Mg6Ir7Al16", "space_group": "Fm-3m", "property": "Mössbauer parameters", "of": {"nucleus": "193Ir"}, "method": {"name": "r²SCAN", "program": "dft", "known_error": "These runs use's own PAW data, which differ from the ground state's."}, "notes": ["Spin–orbit coupling is left out, which can move the gradients at and beside Ir. In our tests it moved some heavy elements' by next to nothing, and Bi's in Bi₂Se₃ by over half."], "caution": "Some of these results are doubtful; see the notes after them.", "values": {"sites": {"Ir1": {"isomer_shift_mm_per_s": 1.04, "quadrupole_splitting_mm_per_s": 0}, "Ir2": {"isomer_shift_mm_per_s": 0.9, "quadrupole_splitting_mm_per_s": -3.43, "Vzz_1e21_V_per_m2": -20.7, "asymmetry": 0.68, "Vzz_axis": "along ⟨100⟩"}}, "mean_isomer_shift_mm_per_s": 0.92}, "structure": {"cell": {"a": 12.26}, "sites": [["Mg", "24e", 0.3001, 0, 0], ["Ir", "4a", 0, 0, 0], ["Ir", "24d", 0, 0.25, 0.25], ["Al", "32f", 0.1194, 0.1194, 0.1194], ["Al", "32f", 0.3321, 0.3321, 0.3321]], "relaxed_in": "r²SCAN", "starting_structure": "a guess, made by putting other elements into another crystal's structure, and relaxing or resizing it with learned potentials"}, "ground_state": {"method": "r²SCAN", "program": "dft", "energy_above_hull_meV_per_atom": 0, "magnetic_order": "none"}, "notes_on_the_results": {"notes": ["The parameters are for atoms at rest. Velocities are for the γ ray of 73 keV. The splitting has the sign of eQVzz, for the ground level's tabulated quadrupole moment Q of +751 mb (Stone, IAEA, INDC(NDS)-0833, 2021). A site's number counts its element's sites in the structure's order.", "At Ir2, a coarser mesh of k-points changes the quadrupole splitting by 0.19 mm/s.", "By Löwdin's projections in the DFT code, Ir1's d orbitals hold 8.34 electrons; Ir2's d orbitals hold 8.31 electrons, and dxy + dx²−y² − (dxz + dyz)/2 − dz² is +0.09, with z along the axis of Vzz. These counts move charge from anions to cations, so they compare only between sites with like neighbours, and to about 0.03 electron. A positive imbalance makes Vzz more positive, but uneven p orbitals, which aren't counted, often outweigh it.", "The isomer shift is against Ir metal, from the density at the nucleus by a straight line that is fitted to the measured shifts of 7 sites. So few sites make the known error itself unsure, and five of them are complex ions, which we calculated in salts of our own choice."]}, "run_times": {"this_property": ["r²SCAN single point with electric field gradients (29 atoms, 6×6×6 k-mesh): 52 s on 4 vCPUs (Intel Xeon).", "r²SCAN single point with electric field gradients on a coarser k-mesh as a check (29 atoms, 5×5×5 k-mesh): 40 s on 4 vCPUs (Intel Xeon).", "r²SCAN single point (29 atoms, 6×6×6 k-mesh): 11 s on 16 vCPUs (AMD EPYC).", "Together these used 9.1 vCPU-minutes."]}}